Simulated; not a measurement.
{"formula": "TaIrAl", "space_group": "I4mm", "property": "orbital make-up of the electronic states", "method": {"name": "r²SCAN, with Löwdin's projections of the states", "program": "our DFT code", "known_error": "In our tests on 61 crystals, our DFT code and VASP agreed within 0.05 eV on a centre and 1 point on a share nine times in ten, but another choice of orbitals often changes a share by 10 to 60% of itself, and typically moves a centre by 0.1 eV, or by 0.3 for an early metal's d and 0.7 for a metal's p."}, "notes": ["Our DFT code projects the states on free atoms' orbitals, made orthogonal by Löwdin's method, and our own script averages over energy, so counts and shares are approximate.", "A shell's centre is the mean energy of the middle 80% of its filled states, over all its element's atoms, and its marks are the means around their 10% and 90% points. Its count includes its share of the bonds, so a formally empty shell has one too.", "Energies are from the Fermi level, and states are counted down to −12 eV, or −17 for Ta 5d and Al 3p. A shell may have gaps between its marks, so its centre is a mean and needn't be a level. Weight in a distant band can pull a mark far out, and the centre too.", "Densities of states are of both spins, and are converged to about 5%, except beside narrow peaks and in dips. Those at the Fermi level are averaged over about 0.1 eV, so beside a steep edge they take in its tail.", "The rest of the states lies in shells that aren't named, such as most elements' outer s, or in no orbital, as between the atoms. Most metals' empty p shells aren't projected on, so their neighbours' counts and shares take in part of that weight.", "These states are calculated without spin–orbit coupling, which would split Ir 5d and Ta 5d."], "caution": "The crystal's structure or ground state is in some doubt; see the notes after the results.", "values": {"filled_shells": {"Ta 5d": {"electrons_per_atom": 4.1, "centre_eV": -2.35, "lower_mark_eV": -5.4, "upper_mark_eV": -0.3}, "Ir 5d": {"electrons_per_atom": 8.0, "centre_eV": -3.43, "lower_mark_eV": -5.7, "upper_mark_eV": -1.4}, "Al 3p": {"electrons_per_atom": 2.3, "centre_eV": -4.06, "lower_mark_eV": -7.8, "upper_mark_eV": -1.0}}, "states_at_the_fermi_level_per_eV_per_atom": 0.56, "mean_states_per_eV_per_atom_in_ranges_from_the_fermi_level": {"−1.5 to 0 eV": 0.71, "−0.3 to 0 eV": 0.63, "0 to 0.3 eV": 0.47, "0 to 1.5 eV": 0.25}, "shares_at_the_fermi_level_percent": {"Ta 5d": 59, "Ir 5d": 23, "Al 3p": 9, "the rest": 9}, "states_at_the_fermi_level_per_eV_per_atom_of_its_element": {"Ta 5d": 1.0, "Ir 5d": 0.38, "Al 3p": 0.15}}, "structure": {"cell": {"a": 2.906, "c": 10.796}, "sites": [["Ta", "2a", 0, 0, 0], ["Ir", "2a", 0, 0, 0.3258], ["Al", "2a", 0, 0, 0.6827]], "relaxed_in": "r²SCAN", "starting_structure": "a calculated one from the Alexandria database"}, "ground_state": {"method": "r²SCAN", "program": "our DFT code", "energy_above_hull_meV_per_atom": 91, "magnetic_order": "none"}, "notes_on_the_results": {"notes": ["Within 1.5 eV of the Fermi level the density of states, per eV and atom and averaged over about 0.1 eV, is highest (0.91) at −1.40 eV. Within 1.5 eV of the Fermi level it is lowest (0.079) at +1.25 eV.", "The remaining notes are on the crystal's structure and ground state.", "Another structure of this formula, one from OQMD in space group P-62m, lies 38 meV per atom below the crystal."]}, "run_times": {"this_property": ["Our DFT code, r²SCAN single point with density of states (3 atoms, 13×13×13 k-mesh, 23×23×23 k-mesh for the density of states): 55 s on 4 vCPUs (Intel Xeon)."]}}